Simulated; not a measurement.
{"formula": "Zr6Pb2O", "space_group": "P4/mnc", "property": "Bader charges", "method": {"name": "r²SCAN, with Bader's analysis of the density", "program": "our DFT code", "known_error": "In our tests on over 100 crystals, our DFT code's and VASP's mean charges of an element differed by 0.01 e in the median, and by about 0.3 e at most, in perchlorates, where our DFT code's match a calculation with all the electrons."}, "notes": ["A Bader charge is not an oxidation state: in a salt it's usually smaller, and in an alloy it also counts how the atoms share the space.", "Our own script averages the atoms' charges, and gives any maximum of the density on a bond between two like atoms of a non-metal or metalloid to those atoms.", "Electrons between the atoms, as in an electride, count as an atom's unless the density has a maximum there.", "The values leave out spin–orbit coupling."], "structure": {"cell": {"a": 6.163, "c": 9.726}, "sites": [["Zr", "4e", 0, 0, 0.2497], ["Zr", "8h", 0.2261, 0.2869, 0], ["Pb", "4d", 0, 0.5, 0.25], ["O", "2a", 0, 0, 0]], "relaxed_in": "r²SCAN", "starting_structure": "a calculated one from the Alexandria database"}, "values": {"mean_charges_e": {"Zr": 0.77, "Pb": -1.55, "O": -1.52}, "mean_basin_volumes_Å3": {"Zr": 18.7, "Pb": 30.7, "O": 10.8}}, "ground_state": {"method": "r²SCAN", "program": "our DFT code", "energy_above_hull_meV_per_atom": 124, "magnetic_order": "none"}, "run_times": {"this_property": ["Our DFT code, r²SCAN single point with Bader charges (18 atoms, 256 k-points): 27 s on 16 vCPUs (AMD EPYC)."]}}